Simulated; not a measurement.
{"formula": "In3GaSn3", "space_group": "P-1", "property": "band gap", "method": {"name": "HSE06, without phonons or spin–orbit coupling", "program": "dft", "known_error": "In our tests HSE06 closed several narrow gaps, of up to 0.3 eV, and an optical one of 0.75 eV. A zero can also be false where the real crystal has a lower symmetry."}, "notes": ["The remaining notes are on the crystal's structure and ground state.", "r²SCAN puts grey tin, the reference for Sn, about 0.1 eV per atom too far below white tin, the metal (against the real difference in Mehl et al., arXiv:2010.07168). So a metal's formation energy can be about 0.1 eV too high for each Sn atom, as our fit to measured intermetallics also finds, with a wide scatter. That changes its energy above the hull only where elemental Sn is a competing phase."], "caution": "The crystal's structure or ground state is in some doubt; see the notes after the results.", "values": {"band_gap_eV": 0.0, "band_gap_with_spin_orbit_eV": null}, "structure": {"cell": {"a": 6.694, "b": 6.954, "c": 8.802, "alpha": 91.87, "beta": 64.51, "gamma": 80.79}, "sites": [["In", "2i", -0.0084, 0.0043, 0.2322], ["In", "2i", 0.1373, 0.5765, 0.3242], ["In", "2i", 0.4526, 0.7177, 0.4542], ["Ga", "2i", 0.2908, 0.1443, 0.8929], ["Sn", "2i", 0.1455, 0.5696, 0.833], ["Sn", "2i", 0.2849, 0.1323, 0.3823], ["Sn", "2i", 0.4361, 0.7262, 0.9675]], "relaxed_in": "r²SCAN", "starting_structure": "a calculated one from the Alexandria database"}, "ground_state": {"method": "r²SCAN", "program": "dft", "energy_above_hull_meV_per_atom": 83, "band_gap_eV": 0.0, "band_gap_with_spin_orbit_eV": 0.0, "magnetic_order": "none"}, "notes_on_the_results": {"notes": ["HSE06 with spin–orbit coupling wasn't run, since so plain a metal would have no gap with it either.", "The remaining notes are on the crystal's structure and ground state.", "The crystal's relaxation moved far from the starting structure."]}, "run_times": {"this_property": ["HSE06 single point with band energies (14 atoms, 45 k-points, bands at 17 k-points): 1.7 min on 32 vCPUs (Intel Xeon)."]}}